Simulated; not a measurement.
{"formula": "Tl2CaP2O6", "space_group": "R-3m", "property": "effective masses", "method": {"name": "r²SCAN without spin–orbit coupling or phonons, as the bare bands' conductivity masses, averaged over each edge's carriers at 300 K", "program": "The DFT code and BoltzTraP2 26.3.1", "known_error": "Without spin–orbit coupling, masses in compounds of Tl, Pb, Bi, Po or At can be far off, and in our tests on two lead chalcogenides were about four times the measured ones or more."}, "notes": ["A carrier's mass is the harmonic mean over directions.", "The distance to the next band is the least at one k-point, among the states within 0.1 eV of the edge.", "Spin–orbit coupling on its heavy atoms can change the masses markedly.", "Coordinates of k are in the reciprocal axes of the conventional cell.", "The remaining notes are on the crystal's structure and ground state.", "The gap in r²SCAN is typically 20 to 30% too narrow, by our tests.", "With spin–orbit coupling a gap in r²SCAN is usually too narrow, so it needn't be nearer the real one than the gap without."], "values": {"electron_mass_mₑ": 0.71, "electron_masses_by_direction_mₑ": {"in the ab plane": 0.8, "along c": 0.58}, "electron_density_of_states_mass_mₑ": 1.6, "effective_density_of_conduction_states_at_300_K_per_cm3": 5.3e+19, "conduction_bottom_at": "zone-boundary point k = (0, 0.5, 1)", "distance_to_the_next_conduction_band_eV": 0.45, "hole_mass_mₑ": 1.1, "hole_masses_by_direction_mₑ": {"in the ab plane": 2.4, "along c": 0.53}, "hole_density_of_states_mass_mₑ": 1.4, "effective_density_of_valence_states_at_300_K_per_cm3": 4e+19, "valence_top_at": "zone-boundary point k = (0, 0, 1.5)", "distance_to_the_next_valence_band_eV": 0.79}, "structure": {"cell": {"a": 5.879, "c": 17.119}, "sites": [["Tl", "6c", 0, 0, 0.2269], ["Ca", "3a", 0, 0, 0], ["P", "6c", 0, 0, 0.4361], ["O", "18h", 0.1445, 0.8555, 0.5892]], "relaxed_in": "r²SCAN", "starting_structure": "a calculated one from the Alexandria database"}, "ground_state": {"method": "r²SCAN", "program": "dft", "energy_above_hull_meV_per_atom": 29, "magnetic_order": "none"}, "run_times": {"this_property": ["r²SCAN single point with band energies (11 atoms, 4×4×4 k-mesh, bands at 44 k-points): 15 s on 4 vCPUs (Intel Xeon).", "r²SCAN single point with band energies, 4 runs (11 atoms, 4×4×4 k-mesh): from 6 s (bands at 167 k-points) to 17 s (bands at 320 k-points) on 16 vCPUs (Intel Xeon), summing to 45 s.", "BoltzTraP2, band interpolation and Boltzmann transport (11 atoms, 3 bands, 432 irreducible k-points): 5 s on 4 vCPUs (Intel Xeon).", "Together these used 13 vCPU-minutes."]}}